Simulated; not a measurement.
{"formula": "NdFeO3", "space_group": "Pnma", "property": "band gap", "method": {"name": "HSE06, without phonons or spin–orbit coupling", "program": "our DFT code", "known_error": "In our tests on 44 magnetic insulators of 3d metals, HSE06 missed the measured gap, mostly an edge of absorption, by 0.7 eV on average, and was usually too wide."}, "notes": ["Real 4f levels can lie within the gap, and absorb light below it.", "Excitations within a partly filled d shell can absorb light far below this gap.", "Coordinates of k are in the reciprocal axes of the conventional cell.", "The remaining notes are on the crystal's structure and ground state.", "Nd is calculated as trivalent, with its 4f electrons held in the core, so their moment and levels are left out. Its PAW file is pslibrary's, regenerated with an added f projector that was set by agreement with VASP.", "r²SCAN+U can choose the wrong magnetic order, or give one to a crystal that really has none."], "structure": {"cell": {"a": 5.62, "b": 7.786, "c": 5.458}, "sites": [["Nd", "4c", 0.0526, 0.25, 0.4872], ["Fe", "4a", 0, 0, 0], ["O", "4c", 0.4758, 0.25, 0.5879], ["O", "8d", 0.2065, 0.5468, 0.7064]], "relaxed_in": "r²SCAN+U (U = 2.5 eV on Fe)", "starting_structure": "a measured one from the Crystallography Open Database"}, "values": {"band_gap_eV": 3.64, "gap_type": "direct", "valence_top_at": "zone-boundary point k = (0, 0.5, 0.5)", "conduction_bottom_at": "zone-boundary point k = (0, 0.5, 0.5)", "least_direct_gap_eV": 3.64, "sizes_of_the_largest_moments_within_atomic_spheres_μB": {"Fe": 3.98}}, "measured": ["Measured: optical gap 2.06 eV (orthorhombic).", "Measured: ordered moment 4.57 μB (for Fe, 43 K, neutron powder diffraction).", "Measured: ordered moment 4.57 μB (orthorhombic perovskite, powder, for Fe, neutron diffraction)."], "ground_state": {"method": "r²SCAN+U", "program": "our DFT code", "energy_above_hull_meV_per_atom": 0, "band_gap_eV": 2.69, "magnetic_order_without_4f_moments": "antiferromagnetic"}, "run_times": {"this_property": ["Our DFT code, HSE06 single point with band energies (20 atoms, 36 k-points, bands at 7 k-points, spin-polarised): 5.1 min on 16 vCPUs (AMD EPYC)."]}}